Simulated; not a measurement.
{"formula": "Cu2SiS3", "space_group": "Cc", "property": "spin–orbit splittings at the band edges", "method": {"name": "r²SCAN with spin–orbit coupling", "program": "dft", "known_error": "In our tests on 11 semiconductors with no atom heavier than tellurium, r²SCAN's split-off energies were typically 5% under the measured ones (in Carrier and Wei, arXiv:cond-mat/0403409), while its gaps are usually too narrow, and its spin splittings have had only one test against measurement (Sakano et al., arXiv:1205.3005)."}, "notes": ["The bands, and so the gap, were made self-consistent with spin–orbit coupling, with no atom moved.", "The remaining notes are on the crystal's structure and ground state.", "r²SCAN puts Cu's and Ag's filled d levels too high, so such a compound's gap is typically 0.6 to 1.1 eV too narrow, and can close."], "structure": {"cell": {"a": 6.308, "b": 11.102, "c": 6.288, "beta": 108.31}, "sites": [["Cu", "4a", 0, 0.0875, 0], ["Cu", "4a", 0.0003, 0.2551, 0.4978], ["Si", "4a", 0.0216, 0.4152, 0.0203], ["S", "4a", 0.3716, 0.4158, 0.117], ["S", "4a", 0.3824, 0.2387, 0.6178], ["S", "4a", 0.3868, 0.0757, 0.1448]], "relaxed_in": "r²SCAN", "starting_structure": "a calculated one from the Materials Project"}, "values": {"r²SCAN_gap_without_the_coupling_eV": 1.62, "r²SCAN_gap_with_the_coupling_eV": 1.61, "valence_top_at": "Γ", "conduction_bottom_at": "Γ", "valence_spin_splitting_meV": 1, "valence_spin_splitting_coefficient_α_eV_Å": 0.06, "conduction_spin_splitting_meV": 0, "conduction_spin_splitting_coefficient_α_eV_Å": "under 0.05"}, "measured": ["Measured: band gap 2.56 eV (powder)."], "ground_state": {"method": "r²SCAN", "program": "dft", "energy_above_hull_meV_per_atom": 6, "magnetic_order": "none"}, "notes_on_the_results": {"notes": ["Without the coupling, the valence edge at Γ has three levels within 163 meV. With it, the second pair of levels there lies 128 meV lower than the first, and the third 178 meV lower. The closest fit to one threefold level has a split-off energy of 59 meV. That doesn't count as a value, since unrelated levels can fit an energy so far under their spread by chance.", "Without the coupling, the conduction edge isn't a threefold level that lies clear of the other bands, so it gets no split-off energy.", "Spins at the valence edge: the band's two branches lie within 1 meV of each other. Near Γ they part by 2αk, with a linear coefficient α of 0.06 eV Å roughly across [1 0 2] and next to nothing along it. The spins mix Rashba's pattern with Dresselhaus's. Their component along any one axis makes up at most 62% of their squared length, with each direction of k weighted by its splitting squared.", "Spins at the conduction edge: the band's two branches lie within 1 meV of each other. Near Γ they have no splitting that is linear in k, or one with a coefficient under 0.05 eV Å."]}, "run_times": {"this_property": ["r²SCAN+SOC single point with band energies (12 atoms, 45 k-points, with a search for the band edges): 7.3 min on 16 vCPUs (Intel Xeon)."]}}